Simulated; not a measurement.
{"formula": "ZrPd5Zn", "space_group": "P4/mmm", "property": "electric field gradients and quadrupole couplings", "method": {"name": "r²SCAN", "program": "our DFT code", "known_error": "In our tests on 74 crystals, 83 quadrupole couplings of various elements lay typically 10% from the measured ones, and within 25% four times in five, though small ones can be far off."}, "notes": ["The gradients are for atoms at rest. Vzz is the tensor's principal value of largest size. A coupling is the size of eQVzz/h, for the isotope's tabulated quadrupole moment Q (Stone, IAEA, INDC(NDS)-0833, 2021). A site's number counts its element's sites in the structure's order."], "caution": "Some of these results are doubtful; see the notes after them.", "values": {"sites": {"Zr": {"Vzz_1e21_V_per_m2": -1.36, "asymmetry": 0.0, "isotope": "91Zr", "quadrupole_coupling_size_MHz": 5.8, "highest_NQR_line_MHz": 1.74}, "Pd1": {"Vzz_1e21_V_per_m2": -11.8, "asymmetry": 0.0, "isotope": "105Pd", "quadrupole_coupling_size_MHz": 188, "highest_NQR_line_MHz": 56.5}, "Pd2": {"Vzz_1e21_V_per_m2": -7.35, "asymmetry": 0.01, "isotope": "105Pd", "quadrupole_coupling_size_MHz": 117, "highest_NQR_line_MHz": 35.2}, "Zn": {"Vzz_1e21_V_per_m2": -1.43, "asymmetry": 0.0, "Vzz_axis": "along c", "isotope": "67Zn", "quadrupole_coupling_size_MHz": 4.22, "highest_NQR_line_MHz": 1.27}}}, "structure": {"cell": {"a": 4.038, "c": 6.93}, "sites": [["Zr", "1a", 0, 0, 0], ["Pd", "1c", 0.5, 0.5, 0], ["Pd", "4i", 0, 0.5, 0.2799], ["Zn", "1d", 0.5, 0.5, 0.5]], "relaxed_in": "r²SCAN", "starting_structure": "a calculated one from the Alexandria database"}, "ground_state": {"method": "r²SCAN", "program": "our DFT code", "energy_above_hull_meV_per_atom": 83, "magnetic_order": "none"}, "notes_on_the_results": {"notes": ["The gradient at Pd1 and Pd2 is what is left of large parts that cancel. In our repeats of gradients over 0.3 × 10²¹ V/m² that passed our other checks, our DFT code's and VASP's sizes differed by over a quarter at 3 of 36 sites of Pd and 12 of 55 of Pt.", "At Zr, Pd1 and Pd2, a coarser mesh of k-points may change the gradient by up to a quarter, or by 0.04 × 10²¹ V/m² where it is small."]}, "run_times": {"this_property": ["Our DFT code, r²SCAN single point with electric field gradients (7 atoms, 3,468 k-points): 10 s on 16 vCPUs (AMD EPYC).", "Our DFT code, r²SCAN single point with electric field gradients (7 atoms, 1,690 k-points): 40 s on 4 vCPUs (Intel Xeon).", "Together these used 5.3 vCPU-minutes."]}}